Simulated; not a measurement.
{"formula": "Ti2NbAlC", "space_group": "P4/mmm", "property": "plasma frequency and Fermi velocity", "method": {"name": "r²SCAN", "program": "The DFT code and BoltzTraP2 26.3.1", "known_error": "In our tests on 28 metals, its plasma frequencies missed the measured ones by 13% in the median and were mostly too high, most of all in the magnets Fe and FeSn, at 1.7 and 2.6 times the measured."}, "notes": ["BoltzTraP2 interpolated the bands from 612 irreducible k-points. The sums over the Fermi surface are at 300 K, without spin–orbit coupling. The plasma frequency is Drude's, unscreened. All electrons are taken to have one mean free path λ, which isn't calculated. Correlations that make electrons heavier are left out."], "values": {"plasma_frequency_eV": 2.13, "rms_fermi_velocity_1e5_m_per_s": 3.16, "resistivity_times_mean_free_path_1e-16_ohm_m2": 36.0, "lowest_plasma_frequency_eV": 2.09, "highest_plasma_frequency_eV": 2.21, "resistivity_times_mean_free_path_along_best_axis_1e-16_ohm_m2": 31.6, "resistivity_times_mean_free_path_along_worst_axis_1e-16_ohm_m2": 38.8}, "structure": {"cell": {"a": 4.105, "c": 4.404}, "sites": [["Ti", "2e", 0, 0.5, 0.5], ["Nb", "1a", 0, 0, 0], ["Al", "1c", 0.5, 0.5, 0], ["C", "1b", 0, 0, 0.5]], "relaxed_in": "r²SCAN", "starting_structure": "a calculated one from the Alexandria database"}, "ground_state": {"method": "r²SCAN", "program": "dft", "energy_above_hull_meV_per_atom": 109, "magnetic_order": "none"}, "notes_on_the_results": {"notes": ["The plasma frequency is 2.09 eV in the ab plane and 2.21 along c, with a root mean square of 2.13. On their own k-mesh, these sums have 0.26 states per eV and atom at the Fermi level.", "The resistivity times λ is 38.8 × 10⁻¹⁶ Ω m² in the ab plane and 31.6 along c, with a harmonic mean of 36.0."]}, "run_times": {"this_property": ["r²SCAN single point with band energies, 4 runs (5 atoms, 588 k-points): from 7 s (bands at 100 k-points) to 12 s (bands at 320 k-points) on 4 vCPUs (AMD EPYC), summing to 37 s.", "r²SCAN single point with band energies (5 atoms, 588 k-points, bands at 612 k-points): 8 s on 16 vCPUs (AMD EPYC).", "BoltzTraP2, band interpolation and Boltzmann transport, 3 runs (5 atoms, 6 bands): from 3 s (100 irreducible k-points) to 5 s (612 irreducible k-points) on 4 vCPUs (Intel Xeon), summing to 11 s.", "Together these used 5.3 vCPU-minutes."]}}